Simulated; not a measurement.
{"formula": "LaAcS4", "space_group": "Cm", "property": "band gap", "method": {"name": "HSE06, without phonons or spin–orbit coupling, but for the values that name the coupling", "program": "dft", "known_error": "In our tests on 150 semiconductors to which it gave 1 to 4 eV, HSE06 missed the measured gap by 0.3 eV on average, and was up to about 1 eV too narrow in ionic ones."}, "notes": ["HSE06's band edges were sought on its k-mesh, at points where the ground state's bands lie at or near their edges, and where its own levels pointed to a narrower gap. So a place that symmetry doesn't fix is usually taken from those bands, and is only rough.", "The change that spin–orbit coupling makes to the gap is from HSE06 made self-consistent with it.", "Coordinates of k are in the reciprocal axes of the conventional cell."], "structure": {"cell": {"a": 8.2, "b": 5.154, "c": 7.725, "beta": 98.34}, "sites": [["La", "2a", 0, 0, 0], ["Ac", "2a", 0.4025, 0, 0.4684], ["S", "2a", 0.0427, 0, 0.3747], ["S", "2a", 0.3549, 0, 0.0752], ["S", "2a", 0.6122, 0, 0.831], ["S", "2a", 0.7866, 0, 0.6528]], "relaxed_in": "r²SCAN+rVV10", "starting_structure": "a calculated one from the Alexandria database"}, "values": {"band_gap_eV": 2.96, "gap_type": "indirect", "valence_top_at": "zone-boundary point k = (0.5, 0.5, −0.5)", "conduction_bottom_at": "zone-boundary point k = (0, 0, 0.5)", "least_direct_gap_eV": 3.54, "least_direct_gap_at": "near k = (0, 0.25, 0.5)", "band_gap_with_spin_orbit_eV": 2.96, "least_direct_gap_with_spin_orbit_eV": 3.5}, "ground_state": {"method": "r²SCAN+rVV10", "program": "dft", "energy_above_hull_meV_per_atom": 71, "band_gap_eV": 2.31, "band_gap_with_spin_orbit_eV": 2.31, "magnetic_order": "none"}, "run_times": {"this_property": ["HSE06 single point with band energies, 2 runs (6 atoms): 27 s (24 k-points, bands at 2 k-points) and 56 s (64 k-points, bands at 5 k-points) on 16 vCPUs (Intel Xeon).", "HSE06+SOC single point with band energies (6 atoms, 24 k-points, bands at 2 k-points): 4.9 min on 16 vCPUs (Intel Xeon).", "Together these used 1.7 vCPU-hours."]}}